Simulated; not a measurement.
{"formula": "AgAlTeS", "space_group": "Cc", "property": "surface energy and band edges", "of": {"face": "(1 1 -1)", "terminations": ["S, with Al at 0.27 Å beneath it as cut", "Ag, with S at 0.70 Å beneath it as cut"]}, "method": {"name": "r²SCAN+rVV10 on a slab, with HSE06 for the band edges that are marked so", "program": "dft", "known_error": "In our tests on ten faces, ionisation energies were on average 0.4 eV off in HSE06 and 0.8 in r²SCAN, and up to 1.1 and 1.7 too low (MgO), and seven faces' affinities 0.3 and 0.4 eV off on average, and up to 0.9 and 1.2; the surface energy is untested."}, "notes": ["The cut breaks 5.2 Ag–S (2.55 to 2.56 Å), 2.6 Ag–Te (2.81 Å) and 2.6 Al–S (2.27 Å) bonds per nm², for the two new faces together.", "The slab's two sides differ, so its energy and stress are their means, and any pair of numbers is in the order of the terminations.", "The slab is bare and stoichiometric. A learned potential (PET-OMat) chose its cut and starting positions, from which r²SCAN+rVV10 relaxed it, with its middle held. A reconstruction may have been missed.", "The values leave out spin–orbit coupling.", "The remaining notes are on the crystal's structure and ground state.", "r²SCAN+rVV10 puts Cu's and Ag's filled d levels too high, so such a compound's gap is typically 0.6 to 1.1 eV too narrow, and can close."], "caution": "Some of these results are doubtful; see the notes after them.", "values": {"mean_surface_energy_J_per_m2": 0.56, "ionisation_energy_eV": [5.74, 5.52], "electron_affinity_eV": [3.8, 3.58], "ionisation_energy_hse06_eV": [6.08, 5.8], "electron_affinity_hse06_eV": [3.65, 3.36], "mean_tensile_surface_stress_averaged_over_directions_N_per_m": -0.5, "outer_atoms_move_out_from_slab_middle_A": [{"S": -0.17}, {"Ag": -0.8}]}, "structure": {"cell": {"a": 8.503, "b": 8.535, "c": 6.848, "beta": 125.71}, "sites": [["Ag", "4a", 0, 0.1505, 0], ["Al", "4a", 0.0387, 0.3913, 0.498], ["Te", "4a", 0.1625, 0.1333, 0.746], ["S", "4a", 0.1348, 0.3997, 0.2505]], "relaxed_in": "r²SCAN+rVV10", "starting_structure": "a calculated one from the Open Quantum Materials Database", "slab": {"atoms": 32, "thickness_A": 20.9, "surface_cell": {"a": 6.02, "b": 7.01, "gamma": 113.9}}}, "ground_state": {"method": "r²SCAN+rVV10", "program": "dft", "energy_above_hull_meV_per_atom": 61, "magnetic_order": "none"}, "notes_on_the_results": {"notes": ["Relaxing forms new Ag–Ag bonds of 2.85 Å.", "It moves Ag atoms by up to 1.0 Å, so the values are of a face that has rearranged, and may no longer end as it was cut.", "Another cut of this face gives 0.54 J/m², as the mean of its two sides."]}, "run_times": {"this_property": ["The learned potential PET-OMat, first guess at the structure, which DFT may not use (8 atoms): 9 s on 4 vCPUs (AMD EPYC).", "The learned potential PET-OMat, screening and relaxations of candidate slabs, 3 runs (at most 128 atoms): from 68 s (1 face) to 5.5 min (13 faces) on 16 vCPUs (AMD EPYC), summing to 8.1 min.", "r²SCAN+rVV10 relaxation in a fixed cell, 10 runs (9 k-points, cell with vacuum): from 19 s (24 atoms, 5 steps) to 47 s (32 atoms, 6 steps) on 16 vCPUs (AMD EPYC), summing to 4.7 min.", "r²SCAN+rVV10 single point, 9 runs: from 10 s (8 atoms, 54 k-points) to 33 s (24 atoms, 9 k-points, cell with vacuum) on 4 vCPUs (AMD EPYC), summing to 2.9 min.", "r²SCAN+rVV10 single point, 13 runs (cell with vacuum): from 14 s (24 atoms, 12 k-points) to 24 s (32 atoms, 12 k-points) on 16 vCPUs (AMD EPYC), summing to 4.2 min.", "r²SCAN+rVV10 single point with band energies, 5 runs (bands at 20 k-points, cell with vacuum): from 43 s to 86 s (both of those: 32 atoms, 12 k-points) on 16 vCPUs, summing to 4.8 min.", "r²SCAN+rVV10 single point with band energies, 2 runs (8 atoms, bands at 1 k-point): 7 s (36 k-points) and 11 s (48 k-points) on 4 vCPUs (AMD EPYC).", "HSE06 single point with band energies (8 atoms, 48 k-points, bands at 2 k-points): 21 s on 16 vCPUs (AMD EPYC).", "HSE06 single point, 5 runs (24 atoms, 4 k-points, cell with vacuum): 25 to 40 s each on 16 vCPUs (AMD EPYC), summing to 2.5 min.", "Together these used 6.8 vCPU-hours.", "These runs were for 5 cuts of its faces together."]}}